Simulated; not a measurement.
{"formula": "Ba4Pt2CuZn", "space_group": "P-6m2", "property": "electric field gradients and quadrupole couplings", "method": {"name": "r²SCAN+rVV10", "program": "our DFT code", "known_error": "In our tests on 74 crystals, 83 quadrupole couplings of various elements lay typically 10% from the measured ones, and within 25% four times in five, though small ones can be far off."}, "notes": ["The gradients are for atoms at rest. Vzz is the tensor's principal value of largest size. A coupling is the size of eQVzz/h, for the isotope's tabulated quadrupole moment Q (Stone, IAEA, INDC(NDS)-0833, 2021). A site's number counts its element's sites in the structure's order. The gradients are calculated with harder PAW data than usual, which can change the gradients at elements other than Pt by about a tenth.", "Spin–orbit coupling is left out, which can move the gradients at and beside Pt. In our tests it moved some heavy elements' by next to nothing, and Bi's in Bi₂Se₃ by over half."], "caution": "Some of these results are doubtful; see the notes after them.", "structure": {"cell": {"a": 4.489, "c": 16.712}, "sites": [["Ba", "2g", 0, 0, 0.3746], ["Ba", "2h", "1/3", "2/3", 0.1196], ["Pt", "1e", "2/3", "1/3", 0], ["Pt", "1f", "2/3", "1/3", 0.5], ["Cu", "1a", 0, 0, 0], ["Zn", "1d", "1/3", "2/3", 0.5]], "relaxed_in": "r²SCAN+rVV10", "starting_structure": "a calculated one from the Open Quantum Materials Database"}, "values": {"sites": {"Ba1": {"Vzz_1e21_V_per_m2": -4.4, "asymmetry": 0.0, "isotope": "137Ba", "quadrupole_coupling_size_MHz": 25.1, "highest_NQR_line_MHz": 12.6}, "Ba2": {"Vzz_1e21_V_per_m2": -3.65, "asymmetry": 0.0, "isotope": "137Ba", "quadrupole_coupling_size_MHz": 20.8, "highest_NQR_line_MHz": 10.4}, "Cu": {"Vzz_1e21_V_per_m2": 7.61, "asymmetry": 0.0, "isotope": "63Cu", "quadrupole_coupling_size_MHz": 40.5, "highest_NQR_line_MHz": 20.2}, "Zn": {"Vzz_1e21_V_per_m2": 8.76, "asymmetry": 0.0, "isotope": "67Zn", "quadrupole_coupling_size_MHz": 25.8, "highest_NQR_line_MHz": 7.75}}}, "ground_state": {"method": "r²SCAN+rVV10", "program": "our DFT code", "energy_above_hull_meV_per_atom": 24, "magnetic_order": "none"}, "notes_on_the_results": {"notes": ["By Löwdin's projections, Pt1's d orbitals hold 9.22 electrons, and dxy + dx²−y² − (dxz + dyz)/2 − dz² is −0.02, with z along the axis of Vzz; Pt2's d orbitals hold 9.26 electrons, and dxy + dx²−y² − (dxz + dyz)/2 − dz² is +0.01, with z along the axis of Vzz. These counts move charge from anions to cations, so they compare only between sites with like neighbours, and to about 0.03 electron. A positive imbalance makes Vzz more positive, but uneven p orbitals, which aren't counted, often outweigh it.", "The gradient at Pt1 and Pt2 is what is left of large parts that cancel. In our repeats of gradients over 0.3 × 10²¹ V/m² that passed our other checks, our DFT code's and VASP's sizes differed by over a quarter at 3 of 36 sites of Pd and 12 of 55 of Pt.", "At Ba1, Ba2, Cu and Zn, a coarser mesh of k-points may change the gradient by up to a quarter, or by 0.04 × 10²¹ V/m² where it is small."]}, "run_times": {"this_property": ["Our DFT code, r²SCAN+rVV10 single point with electric field gradients, 2 runs (8 atoms, 800 eV cutoff): 94 s (1,620 k-points) and 97 s (784 k-points) on 16 vCPUs (AMD EPYC).", "Our DFT code, r²SCAN+rVV10 single point (8 atoms, 363 k-points): 42 s on 4 vCPUs (AMD EPYC).", "Together these used 54 vCPU-minutes."]}}